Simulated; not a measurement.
{"formula": "NaZrO(PO4)", "space_group": "C2/c", "property": "band gap", "method": {"name": "HSE06, without phonons or spin–orbit coupling, but for the values that name the coupling", "program": "dft", "known_error": "In our tests on crystals other than halides to which it gave 4 to 6 eV, HSE06 missed 14 measured band gaps by 0.4 eV on average, nearly always too narrow, and 28 edges of absorption by as much, either way."}, "notes": ["Coordinates of k are in the reciprocal axes of the conventional cell."], "values": {"band_gap_eV": 5.88, "gap_type": "indirect, but nearly direct", "valence_top_at": "zone-boundary point k = (0, 1, 0)", "conduction_bottom_at": "Γ", "least_direct_gap_eV": 5.9, "least_direct_gap_at": "Γ", "band_gap_with_spin_orbit_eV": 5.87}, "structure": {"cell": {"a": 6.943, "b": 8.746, "c": 7.46, "beta": 115.16}, "sites": [["Na", "4e", 0, 0.3318, 0.25], ["Zr", "4a", 0, 0, 0], ["P", "4e", 0, 0.6748, 0.25], ["O", "4e", 0, 0.0805, 0.25], ["O", "8f", 0.0876, 0.2239, 0.632], ["O", "8f", 0.1747, 0.4314, 0.8936]], "relaxed_in": "r²SCAN", "starting_structure": "a calculated one from the Alexandria database"}, "ground_state": {"method": "r²SCAN", "program": "dft", "energy_above_hull_meV_per_atom": 17, "band_gap_eV": 4.68, "magnetic_order": "none"}, "notes_on_the_results": {"notes": ["The gap with spin–orbit coupling is HSE06's, less the 0.01 eV that the coupling takes from the gap in r²SCAN on this structure."]}, "run_times": {"this_property": ["HSE06 single point with band energies (16 atoms, 30 k-points, bands at 3 k-points): 16 s on 16 vCPUs (Intel Xeon).", "r²SCAN+SOC single point with band energies (16 atoms, 48 k-points, with a search for the band edges over many further k-points): 10 s on 16 vCPUs (Intel Xeon).", "Together these used 6.9 vCPU-minutes.", "Of these, the runs added for a study of the band edges with spin–orbit coupling (methods run: r²SCAN+SOC) used 2.7 vCPU-minutes.", "A calculation may also rest on runs that weren't added for it."]}}